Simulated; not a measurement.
{"formula": "AgAuSn2Se4", "space_group": "Fmm2", "property": "Bader charges", "method": {"name": "r²SCAN+rVV10, with Bader's analysis of the density", "program": "our DFT code", "known_error": "In our tests on over 100 crystals, our DFT code's and VASP's mean charges of an element differed by 0.01 e in the median, and by about 0.3 e at most, in perchlorates, where our DFT code's match a calculation with all the electrons."}, "notes": ["A Bader charge is not an oxidation state: in a salt it's usually smaller, and in an alloy it also counts how the atoms share the space.", "Our own script averages the atoms' charges, and gives any maximum of the density on a bond between two like atoms of a non-metal or metalloid to those atoms.", "Electrons between the atoms, as in an electride, count as an atom's unless the density has a maximum there.", "The values leave out spin–orbit coupling."], "values": {"mean_charges_e": {"Ag": 0.34, "Au": 0.05, "Sn": 1.04, "Se": -0.62}, "mean_basin_volumes_Å3": {"Ag": 23.3, "Au": 26.3, "Sn": 24.1, "Se": 29.6}}, "structure": {"cell": {"a": 8.162, "b": 9.914, "c": 10.677}, "sites": [["Ag", "4a", 0, 0, 0], ["Au", "4a", 0, 0, 0.4528], ["Sn", "8b", 0.25, 0.25, 0.2281], ["Se", "8c", 0, 0.2463, 0.3927], ["Se", "8d", 0.2369, 0, 0.6414]], "relaxed_in": "r²SCAN+rVV10", "starting_structure": "a calculated one from the Alexandria database"}, "ground_state": {"method": "r²SCAN+rVV10", "program": "our DFT code", "energy_above_hull_meV_per_atom": 172, "magnetic_order": "none"}, "run_times": {"this_property": ["Our DFT code, r²SCAN+rVV10 single point with Bader charges (8 atoms, 432 k-points): 22 s on 16 vCPUs (AMD EPYC)."]}}